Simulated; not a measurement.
{"formula": "NiFeCl6", "space_group": "C2/m", "property": "relaxed structure and formation energy", "method": {"name": "r²SCAN+U+rVV10 (U = 2.4 eV on Ni and 2.5 eV on Fe)", "program": "dft", "known_error": "On oxides and halides with a U in our tests, it missed measured formation enthalpies by 0.03 eV per atom and volumes by 2% on average. Its competing phases and elements may have used any of our builds. Put on one zero, their energies agreed within 0.13 meV per atom in nine of ten, but about one magnetic run in fifty ended in another state."}, "notes": ["DFT took every step of the relaxation. No distortion of lower symmetry was looked for, except any that an order of spins or orbitals brings, so the crystal may be unstable against one.", "The hull is built from a list of measured and predicted phases of these elements, in the same method. Most of those were relaxed by a learned potential and then loosely by DFT, which in a few left the potential's cell as it was.", "The energies of the metals with a U, and of O₂, F₂ and Cl₂, each have a shift that is fitted to measured formation enthalpies.", "A label such as Cl1 counts that element's sites, in the structure's order.", "The formation energy is relative to Ni's fitted energy, Fe's fitted energy and Cl₂'s fitted energy.", "Our list of phases has no other structure of this formula, so none was compared.", "In our tests on five chlorides and bromides, the gap in r²SCAN with a U was up to 1.5 eV too narrow.", "r²SCAN+U+rVV10 can choose the wrong magnetic order, or give one to a crystal that really has none."], "caution": "Some of these results are doubtful; see the notes after them.", "structure": {"cell": {"a": 5.946, "b": 10.876, "c": 5.997, "beta": 111.3}, "sites": [["Ni", "2a", 0, 0, 0], ["Fe", "2d", 0, 0.5, 0.5], ["Cl", "4i", 0.3059, 0, 0.8057], ["Cl", "8j", 0.2265, 0.1487, 0.2746]], "relaxed_in": "r²SCAN+U+rVV10 (U = 2.4 eV on Ni and 2.5 eV on Fe)", "before_relaxation": {"source": "a calculated one from the Alexandria database", "space_group": "C2/m", "cell": {"a": 5.956, "b": 11.858, "c": 5.959, "beta": 109.48}, "sites": [["Ni", "2a", 0, 0, 0], ["Fe", "2d", 0, 0.5, 0.5], ["Cl", "4i", 0.2692, 0, 0.7316], ["Cl", "8j", 0.227, 0.1322, 0.2278]]}}, "values": {"formation_energy_eV_per_atom": -0.779, "energy_above_hull_meV_per_atom": 137, "band_gap_eV": 0.22, "gap_is_direct": false, "least_direct_gap_eV": 0.81, "density_g_per_cm3": 3.01, "volume_Å3_per_atom": 22.58, "magnetic_order": "ferrimagnetic", "kind_of_order_is_decided_in_this_method": false, "net_moment_μB_per_formula_unit": 2.0, "dimensions_of_bonding": 2, "is_polar": false, "nearest_neighbours_Å": {"Fe–Cl": 2.34, "Ni–Cl": 2.35}, "neighbours": {"Ni": "6 Cl (4 at 2.35 and 2 at 2.49 Å) [NiCl₆ octahedron, angles 87 to 93°]", "Fe": "6 Cl (4 at 2.34 and 2 at 2.50 Å) [FeCl₆ octahedron]", "Cl1": "1 Ni at 2.49 Å, 1 Fe at 2.50 Å and 1 Cl at 2.62 Å", "Cl2": "1 Fe at 2.34 Å and 1 Ni at 2.35 Å (Fe–Cl–Ni 92°)"}, "shortest_distances_of_other_pairs_Å": {"Ni–Fe": 3.37}, "lowest_mixture_of_other_formulas": [{"formula": "FeCl3", "space_group": "R-3", "share_of_atoms": 0.5, "formation_energy_eV_per_atom": -1.054, "structure_is_from": "the Materials Project"}, {"formula": "NiCl2", "space_group": "R-3m", "share_of_atoms": 0.375, "formation_energy_eV_per_atom": -1.039, "structure_is_from": "the Materials Project"}, {"formula": "Cl2", "share_of_atoms": 0.125}], "energy_above_that_mixture_meV_per_atom": 137}, "notes_on_the_results": {"notes": ["The crystal's relaxation moved far from the starting structure.", "Through its 6 Cl, Ni shares edges with 2 Fe, and corners with 2 Fe. Through its 6 Cl, Fe shares edges with 2 Ni, and corners with 2 Ni.", "The strongest bonds, judged by their lengths, form layers, and the shortest contact between those is Cl–Cl at 3.42 Å.", "Started from a learned potential's guess instead, DFT relaxes the crystal into another form, which isn't clearly lower.", "The magnetic order is undecided, since the lowest states are too close to rank with confidence.", "The gap depends on the order: in r²SCAN+U+rVV10 and on the same k-points, another state, with opposed spins and no net moment, has a gap that is 0.25 eV wider.", "Occupations of the d shells' natural orbitals, out of 1 for each spin, with U = 2.5 eV on Fe and 2.4 eV on Ni: Ni, majority 1.00 × 4, 0.99 and minority 1.00, 0.99 × 2, 0.22, 0.15; Fe, majority 1.00 × 4, 0.99 and minority 0.37, 0.27, 0.10, 0.09, 0.07.", "The electrons with a U may settle in several states, and this is the lowest that a search found in this cell.", "The band gap runs from the top of the valence bands at the zone-boundary point k = (0, 1, 0) in the minority spin to the bottom of the conduction bands at a point near k = (0.31, 0, 0.16) in the other. The least direct gap within one spin lies at Γ. Here k is in the reciprocal axes of the conventional cell."]}, "run_times": {"relaxation_and_ground_state": ["The learned potential PET-OMat, first guess at the structure, which DFT may not use (8 atoms): 7 s on 4 vCPUs (AMD EPYC).", "r²SCAN+U+rVV10 single point, 21 runs: from 6 s (8 atoms, 36 k-points, spin-polarised, light settings) to 67 s (16 atoms, 18 k-points, spin-polarised, light settings) on 4 vCPUs (Intel Xeon), summing to 7.8 min.", "r²SCAN+U+rVV10 single point, 38 runs: from 6 s (8 atoms, 144 k-points, spin-polarised, light settings) to 87 s (16 atoms, 108 k-points, spin-polarised, light settings) on 16 vCPUs, summing to 18 min.", "r²SCAN+U+rVV10 search for the lowest filling of the orbitals, 4 runs (spin-polarised, light settings): from 25 s (8 atoms, 20 k-points) to 6.0 min (16 atoms, 10 k-points) on 4 vCPUs (Intel Xeon), summing to 13 min.", "r²SCAN+U+rVV10 relaxation, 23 runs (spin-polarised): from 9 s (8 atoms, 60 k-points, 2 steps) to 6.0 min (32 atoms, 144 k-points, 5 steps) on 16 vCPUs, summing to 40 min.", "r²SCAN+U+rVV10 relaxation, 6 runs (spin-polarised): from 8.2 min (16 atoms, 280 k-points, 3 steps) to 71 min (32 atoms, 180 k-points, 6 steps) on 32 vCPUs (Intel Xeon), summing to 2.7 h.", "r²SCAN+U+rVV10 single point, 2 runs (spin-polarised): 3.9 min (16 atoms, 288 k-points) and 11 min (32 atoms, 180 k-points) on 32 vCPUs (Intel Xeon).", "r²SCAN+U+rVV10 single point (8 atoms, 576 k-points, spin-polarised): 3.3 min on 16 vCPUs (AMD EPYC).", "r²SCAN+U+rVV10 single point with band energies, 3 runs (8 atoms, 240 k-points, spin-polarised): from 11 s (bands at 11 k-points) to 22 s (bands at 48 k-points) on 16 vCPUs (Intel Xeon), summing to 53 s.", "Together these used 112 vCPU-hours."]}}